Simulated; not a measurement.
{"formula": "C24H38N6O4P2PdS4", "space_group": "P-1", "property": "electric field gradients and quadrupole couplings", "method": {"name": "r²SCAN+rVV10", "program": "dft", "known_error": "In our tests on 74 crystals, 83 quadrupole couplings of various elements lay typically 10% from the measured ones, and within 25% four times in five, though small ones can be far off."}, "notes": ["The gradients are for atoms at rest. Vzz is the tensor's principal value of largest size. A coupling is the size of eQVzz/h, for the isotope's tabulated quadrupole moment Q (Stone, IAEA, INDC(NDS)-0833, 2021). A site's number counts its element's sites in the structure's order.", "Our tests had no ²H, and no ¹⁴N in a molecule. Where water or a CH₃, NH₃ or NH₄ group turns, a measured coupling is an average, and can be far smaller.", "The remaining notes are on the crystal's structure and ground state.", "In a crystal of molecules, the gap in r²SCAN+rVV10 was typically 35 to 45% narrower than by G₀W₀ in our tests."], "caution": "Some of these results are doubtful; see the notes after them.", "values": {"sites": {"N1": {"Vzz_1e21_V_per_m2": -7.49, "asymmetry": 0.34, "Vzz_axis": "at 90° to the line to its nearest atom, an H", "isotope": "14N", "quadrupole_coupling_size_MHz": 3.7, "highest_NQR_line_MHz": 3.1}, "N2": {"Vzz_1e21_V_per_m2": -8.42, "asymmetry": 0.07, "Vzz_axis": "at 56° to its shortest bond (to C)", "isotope": "14N", "quadrupole_coupling_size_MHz": 4.16, "highest_NQR_line_MHz": 3.2}, "N3": {"Vzz_1e21_V_per_m2": 5.68, "asymmetry": 0.76, "Vzz_axis": "at 26° to its shortest bond (to C)", "isotope": "14N", "quadrupole_coupling_size_MHz": 2.81, "highest_NQR_line_MHz": 2.64}, "H1": {"Vzz_1e21_V_per_m2": 2.8, "asymmetry": 0.04, "isotope": "2H", "quadrupole_coupling_size_MHz": 0.193, "highest_NQR_line_MHz": 0.147}, "H2": {"Vzz_1e21_V_per_m2": 2.75, "asymmetry": 0.04, "isotope": "2H", "quadrupole_coupling_size_MHz": 0.19, "highest_NQR_line_MHz": 0.144}, "H3": {"Vzz_1e21_V_per_m2": 3.11, "asymmetry": 0.2, "isotope": "2H", "quadrupole_coupling_size_MHz": 0.215, "highest_NQR_line_MHz": 0.172}, "H4": {"Vzz_1e21_V_per_m2": 2.57, "asymmetry": 0.08, "isotope": "2H", "quadrupole_coupling_size_MHz": 0.177, "highest_NQR_line_MHz": 0.137}, "H5": {"Vzz_1e21_V_per_m2": 2.78, "asymmetry": 0.03, "isotope": "2H", "quadrupole_coupling_size_MHz": 0.192, "highest_NQR_line_MHz": 0.145}, "H6": {"Vzz_1e21_V_per_m2": 2.83, "asymmetry": 0.03, "isotope": "2H", "quadrupole_coupling_size_MHz": 0.196, "highest_NQR_line_MHz": 0.148}, "H7": {"Vzz_1e21_V_per_m2": 2.83, "asymmetry": 0.03, "isotope": "2H", "quadrupole_coupling_size_MHz": 0.196, "highest_NQR_line_MHz": 0.148}, "H8": {"Vzz_1e21_V_per_m2": 2.81, "asymmetry": 0.03, "isotope": "2H", "quadrupole_coupling_size_MHz": 0.194, "highest_NQR_line_MHz": 0.147}, "H9": {"Vzz_1e21_V_per_m2": 2.79, "asymmetry": 0.03, "isotope": "2H", "quadrupole_coupling_size_MHz": 0.193, "highest_NQR_line_MHz": 0.146}, "H10": {"Vzz_1e21_V_per_m2": 2.76, "asymmetry": 0.04, "isotope": "2H", "quadrupole_coupling_size_MHz": 0.191, "highest_NQR_line_MHz": 0.145}, "H11": {"Vzz_1e21_V_per_m2": 2.75, "asymmetry": 0.06, "isotope": "2H", "quadrupole_coupling_size_MHz": 0.19, "highest_NQR_line_MHz": 0.145}, "H12": {"Vzz_1e21_V_per_m2": 2.76, "asymmetry": 0.04, "isotope": "2H", "quadrupole_coupling_size_MHz": 0.191, "highest_NQR_line_MHz": 0.145}, "H13": {"Vzz_1e21_V_per_m2": 2.84, "asymmetry": 0.03, "isotope": "2H", "quadrupole_coupling_size_MHz": 0.197, "highest_NQR_line_MHz": 0.149}, "H14": {"Vzz_1e21_V_per_m2": 2.88, "asymmetry": 0.04, "isotope": "2H", "quadrupole_coupling_size_MHz": 0.199, "highest_NQR_line_MHz": 0.151}, "H15": {"Vzz_1e21_V_per_m2": 2.61, "asymmetry": 0.08, "isotope": "2H", "quadrupole_coupling_size_MHz": 0.181, "highest_NQR_line_MHz": 0.139}, "H16": {"Vzz_1e21_V_per_m2": 2.77, "asymmetry": 0.03, "isotope": "2H", "quadrupole_coupling_size_MHz": 0.192, "highest_NQR_line_MHz": 0.145}, "H17": {"Vzz_1e21_V_per_m2": 2.9, "asymmetry": 0.06, "isotope": "2H", "quadrupole_coupling_size_MHz": 0.201, "highest_NQR_line_MHz": 0.154}, "H18": {"Vzz_1e21_V_per_m2": 2.82, "asymmetry": 0.03, "isotope": "2H", "quadrupole_coupling_size_MHz": 0.195, "highest_NQR_line_MHz": 0.147}, "H19": {"Vzz_1e21_V_per_m2": 2.91, "asymmetry": 0.07, "isotope": "2H", "quadrupole_coupling_size_MHz": 0.201, "highest_NQR_line_MHz": 0.154}, "Pd": {"Vzz_1e21_V_per_m2": null}, "C1": {"Vzz_1e21_V_per_m2": 5.3, "asymmetry": 0.07}, "C2": {"Vzz_1e21_V_per_m2": 0.7, "asymmetry": 0.28}, "C3": {"Vzz_1e21_V_per_m2": 2.38, "asymmetry": 0.48}, "C4": {"Vzz_1e21_V_per_m2": 0.67, "asymmetry": 0.47}, "C5": {"Vzz_1e21_V_per_m2": -2.4, "asymmetry": 0.39}, "C6": {"Vzz_1e21_V_per_m2": 0.69, "asymmetry": 0.48}, "C7": {"Vzz_1e21_V_per_m2": 3.19, "asymmetry": 0.74}, "C8": {"Vzz_1e21_V_per_m2": 0.65, "asymmetry": 0.48}, "C9": {"Vzz_1e21_V_per_m2": 2.43, "asymmetry": 0.46}, "C10": {"Vzz_1e21_V_per_m2": 5.61, "asymmetry": 0.08}, "C11": {"Vzz_1e21_V_per_m2": 2.66, "asymmetry": 0.11}, "C12": {"Vzz_1e21_V_per_m2": 3.72, "asymmetry": 0.1}, "P": {"Vzz_1e21_V_per_m2": -3.43, "asymmetry": 0.92}, "O1": {"Vzz_1e21_V_per_m2": 15.0, "asymmetry": 0.67, "isotope": "17O", "quadrupole_coupling_size_MHz": 9.27, "highest_NQR_line_MHz": 2.59}, "O2": {"Vzz_1e21_V_per_m2": 15.2, "asymmetry": 0.65, "isotope": "17O", "quadrupole_coupling_size_MHz": 9.4, "highest_NQR_line_MHz": 2.63}, "S1": {"Vzz_1e21_V_per_m2": 18.1, "asymmetry": 0.4, "isotope": "33S", "quadrupole_coupling_size_MHz": 30.4, "highest_NQR_line_MHz": 15.6}, "S2": {"Vzz_1e21_V_per_m2": -16.1, "asymmetry": 0.76, "isotope": "33S", "quadrupole_coupling_size_MHz": 27.0, "highest_NQR_line_MHz": 14.8}}}, "structure": {"cell": {"a": 8.084, "b": 10.255, "c": 10.874, "alpha": 109.97, "beta": 93.15, "gamma": 106.82}, "sites": [["N", "2i", 0.1458, 0.3583, 0.4246], ["N", "2i", 0.2034, 0.5413, 0.6289], ["N", "2i", 0.2288, 0.151, 0.3447], ["H", "2i", 0.0585, 0.6631, 0.3317], ["H", "2i", 0.1005, 0.5365, 0.1904], ["H", "2i", 0.0548, 0.4047, 0.4083], ["H", "2i", 0.132, 0.7204, 0.0781], ["H", "2i", 0.18, 0.3015, 0.9578], ["H", "2i", 0.1681, 0.8385, 0.5862], ["H", "2i", 0.1617, 0.4688, 0.9549], ["H", "2i", 0.2663, 0.7081, 0.2821], ["H", "2i", 0.2112, 0.3463, 0.8144], ["H", "2i", 0.224, 0.0813, 0.7849], ["H", "2i", 0.2595, 0.7115, 0.8094], ["H", "2i", 0.3235, 0.9274, 0.5072], ["H", "2i", 0.3455, 0.7752, 0.5418], ["H", "2i", 0.3755, 0.5257, 0.2624], ["H", "2i", 0.4062, 0.9224, 0.7831], ["H", "2i", 0.3684, 0.1693, 0.6991], ["H", "2i", 0.4352, 0.312, 0.518], ["H", "2i", 0.4432, 0.1883, 0.8635], ["H", "2i", 0.4631, 0.3182, 0.1139], ["Pd", "1a", 0, 0, 0], ["C", "2i", 0.0575, 0.7205, 0.1594], ["C", "2i", 0.126, 0.6534, 0.2464], ["C", "2i", 0.1454, 0.2345, 0.3228], ["C", "2i", 0.1361, 0.3528, 0.8953], ["C", "2i", 0.2529, 0.4323, 0.5489], ["C", "2i", 0.3067, 0.8732, 0.5784], ["C", "2i", 0.3048, 0.6255, 0.7471], ["C", "2i", 0.3595, 0.1128, 0.7688], ["C", "2i", 0.4024, 0.4022, 0.5853], ["C", "2i", 0.4123, 0.9776, 0.7126], ["C", "2i", 0.4578, 0.6073, 0.7908], ["C", "2i", 0.4942, 0.5074, 0.2923], ["P", "2i", 0.2471, 1.0033, 0.2406], ["O", "2i", 0.0823, 0.8751, 0.2401], ["O", "2i", 0.4035, 0.9723, 0.3041], ["S", "2i", 0.0225, 0.2124, 0.1763], ["S", "2i", 0.2826, 0.997, 0.0577]], "relaxed_in": "r²SCAN+rVV10", "starting_structure": "a measured one from the Crystallography Open Database"}, "ground_state": {"method": "r²SCAN+rVV10", "program": "dft", "energy_above_hull_meV_per_atom": 162, "magnetic_order": "none"}, "notes_on_the_results": {"notes": ["In 10²¹ V/m², Vzz comes out as −5.55 (asymmetry 0.43) at Pd. That isn't given as a value, since it's what is left of large parts that cancel, on which our codes have disagreed.", "By Löwdin's projections, N1's p orbital along the axis of Vzz holds 1.58 electrons, and the two across it 1.23 each on average; N2's p orbital along the axis of Vzz holds 1.60 electrons, and the two across it 1.17 each on average; N3's p orbital along the axis of Vzz holds 1.21 electrons, and the two across it 1.52 each on average. These counts move charge from anions to cations, so they compare only between sites with like neighbours, and to about 0.03 electron. In our tests such counts followed large changes of a gradient, but not always those of about 10%.", "Where the asymmetry is near 1, Vzz's sign and axis say little.", "The remaining notes are on the crystal's structure and ground state.", "Its cell's c ends 7% shorter than in the measured structure from which it began. The calculation leaves out thermal and zero-point expansion."]}, "run_times": {"this_property": ["r²SCAN+rVV10 single point with electric field gradients (79 atoms, 60 k-points): 51 s on 16 vCPUs (Intel Xeon).", "r²SCAN+rVV10 single point (79 atoms, 60 k-points): 2.5 min on 16 vCPUs (Intel Xeon).", "Together these used 53 vCPU-minutes."]}}